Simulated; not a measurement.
{"formula": "IrPt", "space_group": "R-3m", "property": "optical response and colour of a metal", "method": {"name": "r²SCAN", "program": "dft", "known_error": "In our tests on 21 metals, its reflectance near 633 nm missed the measured one by 4 percentage points in the median, but by 19 to 28 in copper, TiN and AuAl₂, and in an earlier test by 38 in VN."}, "notes": ["The spectrum is that of independent particles, without local fields or spin–orbit coupling. The free electrons' damping isn't calculated, but taken as 0.1 eV. The transitions between bands are smeared by 0.1 eV, and their lifetimes, which would smooth peaks and dips, are left out.", "A reflectance is a flat surface's at normal incidence, and the colour is that of its mirror reflection in daylight. They and ε are means over polarisations. The film is free-standing and has that mean ε, and the sunlight is AM1.5G. The sphere is far smaller than the wavelength, and a value for a range is a mean over photon energy.", "The lowest plasmon is taken as the first energy at which ε₁ rises through zero with an ε₂ under 2, or under 5 if that zero is sharp."], "caution": "The crystal's structure or ground state is in some doubt; see the notes after the results.", "values": {"unscreened_plasma_energy_of_free_electrons_eV": 7.95, "least_unscreened_plasma_energy_over_polarisations_eV": 7.06, "polarisation_of_plasmon_and_onset": "across c", "lowest_plasmon_eV": null, "interband_onset_eV": null, "reflectance_percent": {"450 nm": 74, "550 nm": 76, "633 nm": 78, "650 nm": 78}, "permittivity_at_633_nm": {"ε1": -26, "ε2": 27}, "interband_ε2": {"0.5 eV": 168, "0.75 eV": 124, "1 eV": 89, "1.25 eV": 50, "1.5 eV": 35, "2 eV": 26, "3 eV": 14, "5 eV": 5.1}, "plasmonic_quality_−ε1/ε2_at_633_nm": 0.95, "colour_CIELAB": {"L*": 90, "a*": 0, "b*": 2, "C*": 2}, "sunlight_absorbed_by_an_opaque_piece_percent": 19, "daylight_through_a_10_nm_film_percent": 13, "width_of_hyperbolic_range_eV": 0.0, "absorption_of_a_small_sphere_in_water_um2_per_um3": {"400 to 700 nm": 8.4, "700 to 1350 nm": 1.5}, "mean_interband_ε2_from_800_to_2500_nm": 89}, "structure": {"cell": {"a": 2.752, "c": 26.999}, "sites": [["Ir", "6c", 0, 0, 0.1273], ["Pt", "6c", 0, 0, 0.3768]], "relaxed_in": "r²SCAN", "starting_structure": "a calculated one from the Alexandria database"}, "ground_state": {"method": "r²SCAN", "program": "dft", "energy_above_hull_meV_per_atom": 25, "magnetic_order": "none"}, "notes_on_the_results": {"notes": ["The free electrons' plasma energy is 7.95 eV (8.4 across c and 7.1 along c). The plasmon is given for light polarised across c, where the crystal conducts best. That polarisation's ε₁ first rises through zero at 7.15 eV, but with an ε₂ of 3.2 that is too damped to count as a plasmon. With such a loss a zero counts only if its width is under a fifth of its energy, and this one's width is 3.76 eV. That polarisation has no plasmon up to 24 eV.", "For light polarised across c, the ε₂ of the transitions between bands is already over 1 at 0.3 eV, the lowest energy that is looked at, so no onset is given.", "At 633 nm, depending on the polarisation, it reflects 76% across c and 80% along c, a contrast of 3 points by the unrounded values.", "The absorption of a small sphere of it in water has no strong, clear peak between 0.5 and 5 eV, but rises to 80 μm² per μm³ by 5 eV. The sphere's plasmon needs ε₁ near −3.5 and a small ε₂.", "The remaining notes are on the crystal's structure and ground state.", "Learned potentials relaxed some other structures of this formula and put them higher, and DFT didn't calculate them, so one may still be lower."]}, "run_times": {"this_property": ["r²SCAN single point with independent-particle optics (4 atoms, 1,024 k-points, 39 empty bands): 17 min on 4 vCPUs (AMD EPYC)."]}}